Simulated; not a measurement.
{"material": "amorphous SiO₂/largely crystalline HfO₂ with an oxide layer of 50% B and 50% V", "family": "dipole layers between amorphous silica and largely crystalline hafnia", "design": {"dopant": "B", "codopant": "V", "share": 50}, "added_cations_1e14_per_cm2": {"B": 3.63, "V": 3.63}, "method": "Learned potentials made this structure. NEP89 quenched the two films, and PET-MAD relaxed them, and then, with every mass set to 25 u, melted the middle of the stack at 5000 K, held it at 3200 K for 4.5 ps, cooled it to 1400 K in 9 ps and then to 100 K, and relaxed it. r²SCAN at 500 eV (PAW, Γ point, dipole correction) then relaxed it for up to 12 steps, towards 0.12 eV/Å. Atoms tagged 0 stayed where the potentials put them, and those tagged 2 moved as one body. The undoped stacks' and crystalline oxides' values were calculated beforehand in the DFT code, with the same PAW files. A threshold shift is the vacuum step of a blank, which is the same stack with a layer of HfO₂, less this stack's.", "check_against_measurements": "This method missed its check: for six elements, differences between mean shifts were 0.32 V off, where 0.25 was allowed and predicting no change gives 0.44. That supports a large change's direction, and not its size. The other quantities are unchecked. No measured shift was compared for B. No measured shift was compared for V.", "limits": "There is no silicon channel, gate metal or fixed charge, and the layer was put at the interface by hand. The potentials have no explicit long-range electrostatics. PET-MAD's energies favour large dipoles more than r²SCAN's do, so it probably exaggerates differences between layers. The slab's free faces can set its gap. The melt's height is fixed by an assumed volume for each oxide, which the added thickness mostly repeats.", "note": "This is one small glass. Its step scatters from glass to glass by 0.6 to 1.2 V, depending on the layer, so only the mean of many is a prediction. A state's shares are as the DFT code divides it among the atoms, and another division would give other shares.", "zero_of_the_shifts": "The blank only adds HfO₂ to HfO₂, which should shift nothing, yet its vacuum step lies 0.26 ± 0.05 V from that of the stack with no layer, for an unknown cause. So the zero of these shifts is unsure by about that much, and those from the blank were mostly more negative than the measured ones. This layer's mean shift is negative from the blank and positive from the stack with no layer, so the calculation doesn't show which way it moves a threshold.", "threshold_shift_of_all_cells_V": {"mean": -0.164, "standard_error": 0.074, "cells": 119, "mean_from_the_stack_with_no_layer": 0.111}, "r2SCAN": {"vacuum_step_hafnia_less_silica_eV": -1.534, "slab_gap_eV": 2.441, "highest_filled_state_shares": {"O": 0.94, "Si": 0.01, "Hf": 0.02, "B": 0.01, "V": 0.03}, "lowest_empty_state_shares": {"O": 0.26, "Si": 0.0, "Hf": 0.03, "B": 0.0, "V": 0.71}, "threshold_shift_V": -0.32, "largest_force_left_eV_per_angstrom": 0.114, "dopants": {"B": {"effective_coordination_number": 2.99, "oxygen_bond_angstrom": 1.37, "share_of_its_oxygens_on_Si": 0.45, "share_of_its_oxygens_on_Hf": 0.45}, "V": {"effective_coordination_number": 4.04, "oxygen_bond_angstrom": 1.732, "share_of_its_oxygens_on_Si": 0.12, "share_of_its_oxygens_on_Hf": 0.81}}, "Si_O_Si_bridges": 44, "oxygens_on_one_Si": 8, "O_O_bonds": 0}, "structure_from_the_learned_potentials": {"cell_angstrom": [10.5, 10.5, 29.0], "elements": "O O O O O O O O O O Si O O Si O Si O Si Si Si O O Si O Si Si O O O O O O O O O Si Si Si Si O O O O Si Si Si Si O O O O O O Si O Si Si Si O Si Si O O O Si O O O O O O O Hf O O Hf O O O Hf Hf O Hf O Hf Hf Hf Hf O Hf O O Hf O O O Hf Hf Hf O O O O O O O O O O O O Hf Hf O Hf Hf O O O Hf O O Hf O O O O O Hf O O O O O O Hf O O Hf O O O O Hf O O O B O O B V V O O O V O O O B O O O O B V O", "tags": "000000101001100110010111001110000001011111110011010100101011101010111111111211222211112211212122112222211112221211221211111121212122122122112222111111111111111111111111", "positions_angstrom": [[5.554, 1.892, 6.078], [6.562, 4.452, 5.57], [10.26, 9.547, 7.516], [0.335, 1.472, 8.634], [4.855, 10.169, 7.443], [3.696, 0.195, 5.102], [9.669, 4.545, 11.412], [0.95, 10.071, 5.189], [1.531, 8.575, 12.424], [6.982, 8.707, 7.544], [5.445, 3.518, 6.373], [4.188, 7.291, 13.393], [4.895, 1.143, 11.166], [2.313, 3.588, 6.006], [0.058, 5.784, 7.781], [3.467, 7.227, 9.418], [1.671, 5.231, 12.044], [0.138, 5.9, 6.167], [1.889, 1.726, 8.238], [4.51, 5.757, 13.777], [4.656, 7.613, 8.348], [2.217, 6.866, 8.459], [0.628, 7.884, 13.614], [8.101, 3.738, 9.348], [2.177, 0.62, 5.562], [10.296, 10.442, 8.844], [7.225, 3.723, 11.789], [2.458, 0.4, 11.594], [9.08, 2.019, 11.178], [8.821, 9.131, 5.485], [3.919, 3.954, 5.915], [5.776, 3.847, 7.962], [0.394, 7.495, 5.817], [2.238, 0.575, 7.171], [6.264, 9.827, 5.302], [5.72, 10.242, 11.203], [7.304, 8.705, 5.93], [3.363, 1.591, 10.922], [1.019, 5.941, 9.014], [10.21, 6.751, 12.86], [8.893, 10.445, 9.664], [6.418, 5.541, 10.109], [3.068, 8.521, 10.311], [2.643, 4.653, 10.862], [7.601, 5.665, 6.013], [6.919, 4.729, 8.766], [8.696, 0.458, 11.2], [4.952, 9.103, 12.05], [7.612, 5.646, 7.635], [3.655, 5.867, 10.352], [9.173, 5.46, 5.566], [10.153, 0.942, 14.345], [2.057, 3.175, 7.554], [10.387, 9.056, 5.973], [0.825, 9.72, 9.92], [5.102, 0.3, 5.959], [6.524, 5.174, 11.716], [5.566, 8.991, 8.308], [1.598, 4.53, 9.609], [1.928, 9.418, 11.072], [8.555, 3.494, 10.894], [7.103, 7.134, 5.476], [5.102, 5.039, 12.453], [1.957, 2.213, 5.14], [0.173, 5.772, 11.663], [1.336, 4.87, 5.656], [5.875, 9.576, 9.752], [7.363, 6.27, 12.592], [3.181, 3.179, 11.327], [0.265, 6.632, 10.279], [2.999, 1.566, 9.363], [7.205, 0.12, 11.715], [8.08, 3.291, 18.266], [6.873, 4.56, 17.082], [6.332, 3.894, 19.448], [1.331, 7.341, 22.365], [7.559, 0.178, 15.381], [8.717, 4.799, 19.375], [8.331, 5.975, 23.841], [10.081, 4.676, 23.47], [4.834, 2.092, 22.368], [4.834, 5.972, 23.838], [9.021, 1.242, 15.911], [8.265, 2.001, 20.176], [1.794, 8.59, 18.583], [5.004, 3.212, 18.064], [6.579, 9.924, 23.467], [6.584, 4.679, 23.468], [8.289, 4.906, 14.315], [6.637, 5.798, 19.84], [6.58, 8.452, 22.076], [1.182, 1.835, 20.303], [1.33, 2.09, 22.37], [3.429, 3.592, 19.209], [1.33, 8.781, 23.89], [8.329, 0.723, 23.845], [6.647, 0.708, 19.748], [10.024, 0.794, 19.678], [10.079, 9.926, 23.468], [3.082, 3.201, 22.084], [10.082, 3.202, 22.082], [8.328, 8.781, 23.888], [4.835, 3.532, 23.895], [4.81, 6.612, 20.196], [1.49, 7.262, 20.22], [2.302, 9.663, 16.706], [4.647, 5.398, 17.862], [4.828, 0.722, 23.84], [10.081, 8.452, 22.078], [3.081, 8.453, 22.078], [1.111, 4.922, 19.152], [8.331, 7.34, 22.363], [2.991, 1.258, 19.657], [3.029, 9.838, 19.426], [4.83, 7.34, 22.364], [3.082, 4.676, 23.47], [10.479, 7.181, 17.951], [1.332, 5.971, 23.839], [9.365, 1.632, 17.897], [3.01, 5.621, 19.476], [8.543, 3.145, 15.904], [9.84, 5.076, 16.151], [0.99, 6.122, 16.587], [3.984, 1.29, 17.684], [8.332, 3.533, 23.895], [8.273, 7.279, 20.213], [10.078, 5.923, 21.883], [8.172, 8.988, 17.328], [8.331, 2.089, 22.37], [4.902, 1.669, 20.224], [1.331, 3.53, 23.898], [3.074, 0.674, 21.884], [6.615, 1.822, 18.032], [3.081, 5.925, 21.884], [10.077, 0.674, 21.885], [10.2, 6.135, 19.669], [4.831, 8.78, 23.891], [6.578, 0.674, 21.884], [7.019, 8.756, 15.508], [0.236, 9.675, 18.973], [1.328, 0.721, 23.842], [6.583, 5.924, 21.88], [6.584, 3.203, 22.081], [3.08, 9.927, 23.468], [5.55, 9.051, 14.277], [3.243, 4.754, 14.116], [1.267, 7.147, 14.914], [10.038, 10.312, 13.592], [6.11, 9.344, 19.0], [9.708, 10.279, 12.267], [7.913, 6.157, 13.868], [7.619, 8.58, 18.845], [3.023, 3.538, 15.357], [1.48, 1.375, 17.827], [5.481, 5.649, 15.069], [2.564, 6.812, 17.823], [2.572, 0.822, 16.737], [7.958, 7.252, 14.68], [4.51, 3.33, 16.046], [5.611, 7.718, 16.537], [4.898, 8.482, 13.26], [10.25, 9.112, 14.232], [2.468, 1.84, 15.23], [2.043, 4.302, 16.457], [7.026, 6.837, 18.191], [8.885, 4.438, 15.451], [5.844, 6.032, 16.804], [8.326, 9.946, 19.842]]}, "structure_after_r2SCAN": {"cell_angstrom": [10.5, 10.5, 29.0], "elements": "O O O O O O O O O O Si O O Si O Si O Si Si Si O O Si O Si Si O O O O O O O O O Si Si Si Si O O O O Si Si Si Si O O O O O O Si O Si Si Si O Si Si O O O Si O O O O O O O Hf O O Hf O O O Hf Hf O Hf O Hf Hf Hf Hf O Hf O O Hf O O O Hf Hf Hf O O O O O O O O O O O O Hf Hf O Hf Hf O O O Hf O O Hf O O O O O Hf O O O O O O Hf O O Hf O O O O Hf O O O B O O B V V O O O V O O O B O O O O B V O", "tags": "000000101001100110010111001110000001011111110011010100101011101010111111111211222211112211212122112222211112221211221211111121212122122122112222111111111111111111111111", "positions_angstrom": [[5.554, 1.892, 6.078], [6.562, 4.452, 5.57], [10.26, 9.547, 7.516], [0.335, 1.472, 8.634], [4.855, 10.169, 7.443], [3.696, 0.195, 5.102], [9.645, 4.653, 11.507], [0.95, 10.071, 5.189], [1.598, 8.673, 12.406], [6.982, 8.707, 7.544], [5.445, 3.518, 6.373], [4.051, 7.692, 13.58], [4.922, 1.21, 11.123], [2.313, 3.588, 6.006], [0.058, 5.784, 7.781], [3.447, 7.283, 9.408], [1.638, 5.304, 12.036], [0.138, 5.9, 6.167], [1.889, 1.726, 8.238], [4.482, 6.158, 13.743], [4.656, 7.613, 8.348], [2.174, 6.949, 8.472], [0.687, 8.048, 13.616], [8.071, 3.787, 9.441], [2.177, 0.62, 5.562], [10.296, 10.442, 8.844], [7.18, 4.032, 11.885], [2.481, 0.478, 11.581], [8.946, 2.146, 11.301], [8.821, 9.131, 5.485], [3.919, 3.954, 5.915], [5.776, 3.847, 7.962], [0.394, 7.495, 5.817], [2.238, 0.575, 7.171], [6.264, 9.827, 5.302], [5.748, 10.308, 11.162], [7.304, 8.705, 5.93], [3.386, 1.667, 10.909], [0.994, 5.994, 9.02], [10.239, 6.942, 12.85], [8.917, 10.541, 9.701], [6.388, 5.65, 10.022], [3.106, 8.608, 10.282], [2.611, 4.719, 10.86], [7.601, 5.665, 6.013], [6.919, 4.729, 8.766], [8.698, 0.561, 11.23], [5.018, 9.151, 12.014], [7.612, 5.646, 7.635], [3.612, 5.932, 10.346], [9.173, 5.46, 5.566], [10.002, 1.12, 14.397], [2.057, 3.175, 7.554], [10.387, 9.056, 5.973], [0.836, 9.741, 9.913], [5.102, 0.3, 5.959], [6.537, 5.502, 11.648], [5.566, 8.991, 8.308], [1.577, 4.583, 9.606], [1.962, 9.496, 11.049], [8.489, 3.64, 11.012], [7.103, 7.134, 5.476], [5.126, 5.537, 12.413], [1.957, 2.213, 5.14], [0.151, 5.893, 11.692], [1.336, 4.87, 5.656], [5.908, 9.616, 9.729], [7.422, 6.686, 12.336], [3.199, 3.258, 11.316], [0.221, 6.688, 10.269], [3.007, 1.608, 9.358], [7.218, 0.16, 11.726], [8.052, 3.963, 18.156], [7.028, 5.297, 16.957], [6.294, 4.527, 19.303], [1.256, 7.999, 22.22], [7.232, 0.844, 15.226], [8.624, 5.441, 19.353], [8.256, 6.633, 23.696], [10.006, 5.334, 23.325], [4.758, 2.75, 22.223], [4.758, 6.63, 23.692], [8.782, 1.785, 15.765], [8.215, 2.634, 20.045], [1.678, 9.154, 18.37], [4.878, 3.744, 18.098], [6.504, 10.582, 23.322], [6.509, 5.337, 23.323], [8.266, 5.688, 14.309], [6.578, 6.448, 19.691], [6.504, 9.11, 21.93], [1.118, 2.443, 20.156], [1.255, 2.748, 22.224], [3.305, 4.277, 19.162], [1.255, 9.439, 23.745], [8.254, 1.381, 23.7], [6.601, 1.338, 19.608], [9.965, 1.431, 19.486], [10.004, 10.584, 23.323], [3.007, 3.859, 21.939], [10.006, 3.86, 21.937], [8.253, 9.439, 23.742], [4.759, 4.19, 23.75], [4.733, 7.256, 20.054], [1.406, 7.838, 20.093], [2.27, 10.152, 16.578], [4.674, 5.937, 17.76], [4.752, 1.38, 23.695], [10.006, 9.11, 21.933], [3.006, 9.111, 21.933], [0.958, 5.591, 18.814], [8.255, 7.998, 22.218], [2.894, 1.724, 19.556], [2.913, 10.325, 19.352], [4.755, 7.998, 22.218], [3.007, 5.334, 23.325], [10.405, 7.812, 17.819], [1.257, 6.629, 23.693], [9.287, 2.288, 17.716], [2.945, 6.271, 19.394], [8.408, 3.665, 15.519], [9.678, 5.467, 16.278], [0.905, 6.436, 16.692], [3.919, 1.788, 17.64], [8.257, 4.191, 23.75], [8.21, 7.95, 20.069], [10.003, 6.581, 21.738], [8.028, 9.655, 17.06], [8.256, 2.747, 22.225], [4.816, 2.324, 20.038], [1.255, 4.188, 23.753], [2.998, 1.332, 21.738], [6.586, 2.461, 17.921], [3.006, 6.583, 21.739], [10.002, 1.332, 21.74], [10.09, 6.805, 19.55], [4.756, 9.438, 23.746], [6.503, 1.332, 21.739], [6.721, 9.434, 15.27], [0.164, 10.293, 18.824], [1.253, 1.379, 23.697], [6.508, 6.582, 21.735], [6.509, 3.861, 21.936], [3.004, 10.585, 23.323], [5.08, 9.763, 14.254], [3.254, 5.115, 14.033], [1.279, 7.301, 14.922], [10.041, 10.487, 13.631], [6.033, 10.012, 18.806], [9.741, 10.432, 12.293], [7.831, 6.812, 13.659], [7.539, 9.241, 18.603], [3.027, 3.948, 15.296], [1.426, 1.888, 17.688], [5.49, 6.029, 15.002], [2.536, 7.373, 17.723], [2.545, 1.312, 16.628], [7.653, 8.014, 14.294], [4.492, 3.818, 16.059], [5.504, 8.233, 16.35], [4.696, 8.885, 13.305], [10.378, 9.314, 14.244], [2.514, 2.247, 15.095], [1.982, 4.658, 16.363], [6.952, 7.544, 18.077], [8.76, 5.01, 15.375], [5.822, 6.577, 16.662], [8.265, 10.59, 19.632]]}, "run_times": ["melt and quench of 2 cells with the learned potential PET-MAD, 64 runs (168 atoms): 3,073 to 8,856 s each on 4 vCPUs (AMD EPYC, Intel Xeon).", "r²SCAN relaxation, 128 runs (168 atoms): 133 to 904 s each on 16 vCPUs (AMD EPYC, Intel Xeon).", "HSE06 single point, 4 runs (168 atoms): 426 to 1,150 s each on 16 vCPUs (AMD EPYC, Intel Xeon)."]}